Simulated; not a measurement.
{"formula": "K2Sn2O3", "space_group": "I2_13", "property": "orbital make-up of the electronic states", "method": {"name": "r²SCAN, with Löwdin's projections of the states", "program": "our DFT code", "known_error": "In our tests on 61 crystals, our DFT code and VASP agreed within 0.05 eV on a centre and 1 point on a share nine times in ten, but another choice of orbitals often changes a share by 10 to 60% of itself, and typically moves a centre by 0.1 eV, or by 0.3 for an early metal's d and 0.7 for a metal's p."}, "notes": ["Our DFT code projects the states on free atoms' orbitals, made orthogonal by Löwdin's method, and our own script averages over energy, so counts and shares are approximate.", "A shell's centre is the mean energy of the middle 80% of its filled states, over all its element's atoms, and its marks are the means around their 10% and 90% points. Its count includes its share of the bonds, so a formally empty shell has one too.", "What a shell has below the lowest energy that is counted, as in the 2s bands of N, O and F, is left out, so its count can be short.", "Energies are from the valence-band top, and states are counted down to −12 eV, or −17 for K 3p and Sn 5s. A shell may have gaps between its marks, so its centre is a mean and needn't be a level. Weight in a distant band can pull a mark far out, and the centre too.", "The shares of the highest filled and the lowest empty state are means over any states that are degenerate with them. Those within 0.3 eV can differ, since a flatter band nearby can outweigh that state.", "The rest of the states lies in shells that aren't named, such as most elements' outer s, or in no orbital, as between the atoms. Most metals' empty p shells aren't projected on, so their neighbours' counts and shares take in part of that weight.", "These states are calculated without spin–orbit coupling, which would split Sn 5p.", "The remaining notes are on the crystal's structure and ground state.", "The gap in r²SCAN is typically 20 to 30% too narrow, by our tests."], "structure": {"cell": {"a": 8.362}, "sites": [["K", "8a", 0.0093, 0.0093, 0.0093], ["Sn", "8a", 0.2449, 0.2449, 0.2449], ["O", "12b", 0.2668, 0, 0.25]], "relaxed_in": "r²SCAN", "starting_structure": "a calculated one from the Materials Project"}, "values": {"filled_shells": {"K 3p": {"electrons_per_atom": 6.0, "centre_eV": -14.21, "lower_mark_eV": -14.3, "upper_mark_eV": -14.1}, "Sn 5s": {"electrons_per_atom": 1.4, "centre_eV": -5.48, "lower_mark_eV": -8.9, "upper_mark_eV": -1.5}, "Sn 5p": {"electrons_per_atom": 1.4, "centre_eV": -3.6, "lower_mark_eV": -5.8, "upper_mark_eV": -1.4}, "O 2p": {"electrons_per_atom": 5.1, "centre_eV": -3.68, "lower_mark_eV": -6.7, "upper_mark_eV": -2.4}}, "shares_within_0.3_eV_of_the_valence_band_top_percent": {"Sn 5p": 38, "Sn 5s": 30, "O 2p": 30, "the rest": 2}, "shares_within_0.3_eV_of_the_conduction_band_bottom_percent": {"Sn 5p": 67, "O 2p": 7, "Sn 5s": 1, "the rest": 25}, "shares_of_the_highest_filled_state_percent": {"Sn 5p": 35, "Sn 5s": 32, "O 2p": 31, "the rest": 1}, "shares_of_the_lowest_empty_state_percent": {"Sn 5p": 70, "O 2p": 5, "the rest": 24}}, "ground_state": {"method": "r²SCAN", "program": "our DFT code", "energy_above_hull_meV_per_atom": 0, "magnetic_order": "none"}, "notes_on_the_results": {"notes": ["The highest energy at which K 3p holds most of the states is −14.12 eV, and the next band begins 4.90 eV above that."]}, "run_times": {"this_property": ["Our DFT code, r²SCAN single point with density of states (14 atoms, 5×5×5 k-mesh, 10×10×10 k-mesh for the density of states): 24 s on 16 vCPUs (AMD EPYC)."]}}